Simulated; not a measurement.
{"formula": "SrV(PO4)2", "space_group": "P-1", "property": "Bader charges", "method": {"name": "r²SCAN+U (U = 1 eV on V), with Bader's analysis of the density", "program": "our DFT code", "known_error": "In our tests on over 100 crystals, our DFT code's and VASP's mean charges of an element differed by 0.01 e in the median, and by about 0.3 e at most, in perchlorates, where our DFT code's match a calculation with all the electrons."}, "notes": ["Sites are numbered by element in the order of the structure's list, and are given only where an element's atoms differ by 0.05 e or more.", "A Bader charge is not an oxidation state: in a salt it's usually smaller, and in an alloy it also counts how the atoms share the space.", "Our own script averages the atoms' charges, and gives any maximum of the density on a bond between two like atoms of a non-metal or metalloid to those atoms.", "The remaining notes are on the crystal's structure and ground state.", "r²SCAN+U can choose the wrong magnetic order, or give one to a crystal that really has none.", "A U can give moments to a compound with one d electron that really has none, as it does the metal SrVO₃, and VO₂, whose ions really pair."], "caution": "The crystal's structure or ground state is in some doubt; see the notes after the results.", "structure": {"cell": {"a": 5.882, "b": 6.974, "c": 8.827, "alpha": 108.66, "beta": 102.37, "gamma": 100.44}, "sites": [["Sr", "2i", 0.2452, 0.2238, 0.4435], ["V", "2i", 0.1997, 0.811, 0.0435], ["P", "2i", 0.1022, 0.5848, 0.2787], ["P", "2i", 0.3471, 0.0226, 0.7993], ["O", "2i", 0.0572, 0.4039, 0.1043], ["O", "2i", 0.1147, 0.4444, 0.6612], ["O", "2i", 0.1387, 0.7926, 0.2355], ["O", "2i", 0.157, 0.9436, 0.8804], ["O", "2i", 0.2183, 0.0104, 0.63], ["O", "2i", 0.3347, 0.5867, 0.3919], ["O", "2i", 0.4473, 0.0881, 0.1967], ["O", "2i", 0.4905, 0.749, 0.074]], "relaxed_in": "r²SCAN+U (U = 1 eV on V)", "starting_structure": "a calculated one from the Materials Project"}, "values": {"mean_charges_e": {"Sr": 1.73, "V": 2.22, "P": 3.85, "O": -1.46}, "charges_of_unlike_sites_e": {"O1": -1.38, "O2": -1.55, "O3": -1.39, "O4": -1.47, "O5": -1.55, "O6": -1.56, "O7": -1.47, "O8": -1.29}, "mean_basin_volumes_Å3": {"Sr": 17.5, "V": 7.9, "P": 2.9, "O": 16.2}}, "ground_state": {"method": "r²SCAN+U", "program": "our DFT code", "energy_above_hull_meV_per_atom": 116, "magnetic_order": "ferromagnetic", "kind_of_order_is_decided_in_this_method": false}, "notes_on_the_results": {"notes": ["The remaining notes are on the crystal's structure and ground state.", "The crystal lies 116 meV per atom above another structure of this formula, one from OQMD in space group C2/m.", "The magnetic order is undecided, since the lowest states are too close to rank with confidence.", "The gap depends on the order: in r²SCAN+U and on the same k-points, another state, with opposed spins and no net moment, has a gap that is 0.11 eV wider."]}, "run_times": {"this_property": ["Our DFT code, r²SCAN+U single point with Bader charges (24 atoms, 144 k-points, spin-polarised): 77 s on 16 vCPUs (AMD EPYC)."]}}